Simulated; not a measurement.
{"formula": "TaCo", "space_group": "P6_3/mmc", "property": "magnetic ground state among collinear orders", "method": {"name": "r²SCAN", "program": "dft", "known_error": "On metals of V to Ni other than oxides and halides in our tests, it told rightly whether a magnet has a net moment or is an antiferromagnet in 82 of 96, made strong magnets' net moments 14% too large on average, and gave moments to 13 of 22 that have no magnetic order. Its competing phases and elements may have used any of our builds. Put on one zero, their energies agreed within 0.13 meV per atom in nine of ten, but about one magnetic run in fifty ended in another state."}, "notes": ["The moments are spins alone, and a site's is that within a sphere whose radius is about 0.4 of its atom's shortest bond.", "A label such as Ta2 counts that element's sites, in the structure's order.", "The values with spin–orbit coupling rest on a further run, with no atom moved and the spins started along c. All the others leave it out.", "Moments that are too large can reverse the polarisation's sign, as they do in iron.", "r²SCAN puts the magnetic metals Cr, Fe and Co too low in energy beside many of their compounds, so one that has been made can seem unstable, most of all where that element is among its competing phases.", "In our tests r²SCAN made most magnetic metals' net moments too large, a few by over half. A weak moment can be several times too large, and even a large one may not be real."], "caution": "Some of these results are doubtful; see the notes after them.", "values": {"magnetic_order": "ferromagnetic", "kind_of_order_is_decided_in_this_method": false, "net_moment_μB_per_formula_unit": 0.51, "magnetisation_T": 0.21, "site_moments_μB": {"Ta2": 0.2, "Co": 0.35}, "spin_polarisation_at_fermi_level_percent": -42, "with_spin_orbit": {"sizes_of_spin_moments_μB": {"Ta": {"from": 0.03, "to": 0.19}, "Co": 0.34}, "net_spin_moment_μB_per_formula_unit": 0.48}, "without_it_on_the_same_k_points": {"sizes_of_spin_moments_μB": {"Ta": {"from": 0.03, "to": 0.2}, "Co": 0.35}, "net_spin_moment_μB_per_formula_unit": 0.5}, "list_of_orders": [{"order": "parallel spins", "energy_meV_per_magnetic_atom": 0}, {"order": "spins opposed in 2/3 of the Co–Co pairs at 2.33 Å and 2/3 of the Co–Ta2 pairs at 2.81 Å", "energy_meV_per_magnetic_atom": 1.9}, {"order": "spins opposed in 2/3 of the Co–Co pairs at 2.33 Å and 3/4 of the Co–Ta2 pairs at 2.81 Å (0.4 μB on only 2/3 of the Co)", "energy_meV_per_magnetic_atom": 1.9}]}, "structure": {"cell": {"a": 4.98, "c": 7.759}, "sites": [["Ta", "2a", 0, 0, 0], ["Ta", "4f", "1/3", "2/3", 0.0673], ["Co", "6h", 0.8227, 0.6454, 0.25]], "relaxed_in": "r²SCAN", "starting_structure": "a calculated one from the Open Quantum Materials Database"}, "ground_state": {"method": "r²SCAN", "program": "dft", "energy_above_hull_meV_per_atom": 95}, "notes_on_the_results": {"notes": ["By their coarse meshes of k-points, the list's energies can be several meV off.", "The polarisation is averaged over about 0.1 eV, and is negative since it favours the minority spin.", "The crystal lies 95 meV per atom above another structure of this formula, one built by analogy with a form of TaIr, in space group Pm-3m.", "The magnetic order is undecided, since the lowest states are too close to rank with confidence. One of them has opposed spins and no net moment, and the values are for another. DFT often gives a metal weak moments that the real one lacks, so this one's may not be real.", "This is the lowest state found from 63 collinear starts. The list's distances and energies, per magnetic atom, are from rougher runs with fewer k-points, on the structure relaxed from parallel spins. With the two compared states relaxed and with the full k-points, the best other state lies 2.0 meV per magnetic atom higher. The list leaves out further states, from +2.0 up. The atoms that count as magnetic here are 2/3 of the Ta and all of the Co."]}}